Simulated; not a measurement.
{"formula": "CuIn3P2Te2", "space_group": "P-4m2", "property": "large polarons", "method": {"name": "r²SCAN+rVV10, by Fröhlich's model and Feynman's solution of it, from the band masses, the Born charges and the vibrations at Γ, with the response to a field in r²SCAN", "program": "dft", "known_error": "In our tests on six simple semiconductors and halides, the electrons' coupling lay within 20% of the value that follows from measurements in five (listed by Devreese, arXiv:cond-mat/0004497) and was half of it in CuCl (whose measured phonon we took from memory), and holes, edges of d or f bands and compounds of Pb, Bi or Po weren't tested."}, "notes": ["Spin–orbit coupling is left out. Where an edge is made of the levels of In or Te, other than s levels, it can change that carrier's mass severalfold, and the other values change with the mass.", "Masses are in electron masses, at the polar phonons' energy from each band edge, and α is the Fröhlich coupling. The model leaves out short-range forces, which can trap a carrier whatever its α.", "The remaining notes are on the crystal's structure and ground state.", "The ground state's two gaps alone don't show whether spin–orbit coupling has inverted the bands.", "r²SCAN+rVV10 puts Cu's and Ag's filled d levels too high, so such a compound's gap is typically 0.6 to 1.1 eV too narrow, and can close.", "With spin–orbit coupling a gap in r²SCAN+rVV10 is usually too narrow, unless the bands are inverted, so it needn't be nearer the real one than the gap without."], "caution": "Some of these results are doubtful; see the notes after them.", "values": {"electron_frohlich_coupling": 0.076, "electron_polaron_binding_meV": 2.4, "electron_polaron_mass_m_e": 0.054, "hole_frohlich_coupling": 0.222, "hole_polaron_binding_meV": 7.0, "hole_polaron_mass_m_e": 0.4, "mean_longitudinal_polar_phonon_meV": 31}, "structure": {"cell": {"a": 4.262, "c": 12.137}, "sites": [["Cu", "1a", 0, 0, 0], ["In", "1d", 0, 0, 0.5], ["In", "2f", 0.5, 0.5, 0.2639], ["P", "2g", 0, 0.5, 0.3817], ["Te", "2g", 0, 0.5, 0.8845]], "relaxed_in": "r²SCAN+rVV10", "starting_structure": "a calculated one, made by putting other elements into a structure from the Materials Project or the Crystallography Open Database and relaxing it with the learned potential PET-OMat"}, "ground_state": {"method": "r²SCAN+rVV10", "program": "dft", "energy_above_hull_meV_per_atom": 12, "magnetic_order": "none"}, "notes_on_the_results": {"notes": ["ε∞ is 11.34 and ε₀ is 13.9, and 1/ε∞ − 1/ε₀, as a mean over directions, is 0.0162. The longitudinal polar modes that screen most lie between 21 and 40 meV.", "Electrons, at Γ: the conductivity mass is 0.053, and α uses ⟨√m⟩² = 0.049. Summed over the polar modes, α is 0.08, and with a mean phonon of 31 meV the length √(ħ/2mω) is 49.6 Å. The polaron is bound by 2.4 meV, and its mass is 0.054.", "Holes, at Γ: the conductivity mass is 0.38, and α uses ⟨√m⟩² = 0.42, over 2 bands. Summed over the polar modes, α is 0.22, and with a mean phonon of 31 meV the length √(ħ/2mω) is 17.0 Å. The polaron is bound by 7.0 meV, and its mass is 0.40. With the band's anisotropy, the coupling adds to the polaron's mass, to first order, as α = 0.26 would in a round band. By direction and band, the masses run from about 0.047 to 3.9 or more, so one mass stands for them only roughly.", "Each band within 0.12 eV of an edge is calculated out to 0.4 Å⁻¹ from it, and interpolated smoothly between the calculated directions. The conductivity mass is from the carriers' mean squared speed in those bands, by Boltzmann's weights. Their kT is set to two fifths of the phonons' energy, so that a parabolic band's current would be carried at that energy.", "For the coupling and the range of masses, a band is taken as a parabola in each direction, which understates α and the polaron's mass where it flattens further out. Where it doesn't reach the phonons' energy, the parabola is fitted where it comes nearest to that, and is rough. In the coupling, a split-off band counts by its Boltzmann factor at 300 K, or is left out if it's over 0.04 eV away and flat in some direction. A polaron's mass is the conductivity mass times the factor that Feynman's whole solution gives for the ellipsoid that best fits its band.", "With so narrow a calculated gap, ε∞ and a light band's mass can be far off, and the polarons' values with them.", "Spin–orbit coupling may invert the bands, and these values, which leave it out, could then be far off."]}, "run_times": {"this_property": ["r²SCAN+rVV10 finite-difference Γ-point phonons with their ground state (8 atoms, 243 k-points): 81 s on 16 vCPUs (AMD EPYC).", "r²SCAN DFPT permittivity and Born charges with their ground state (8 atoms, 243 k-points, 1,944-point k-mesh for the density and further k-points of its own for the field's response): 49 s on 16 vCPUs (AMD EPYC).", "r²SCAN+rVV10 single point with band energies, 2 runs (8 atoms, 100 k-points): 18 s (bands at 49 k-points) and 33 s (bands at 169 k-points) on 4 vCPUs.", "Together these used 38 vCPU-minutes."]}}